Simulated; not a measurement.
{"material": "Cmcm Pd₃Te₂(010) on I4/mmm In(101)", "family": "joints between two conductors", "design": {"substrate": "In", "film": "Pd3Te2", "fit": 1}, "method": "One abrupt interface between two stoichiometric slabs in vacuum, at 0 K, with the film strained to the substrate. Indices are on the axes of each space group's standard setting. Each crystal was relaxed beforehand in r²SCAN+rVV10 in VASP. The learned potential PET-MAD ranked its faces and endings, and with D3 chose the arrangement, and but for magnetic metals and some other magnets set the film's thinning and inner displacements and each slab's far face, which DFT holds as they are. r²SCAN+rVV10 in our DFT code (PAW, 480 eV, dipole correction) relaxed up to 6 Å on each side of the interface, and the same atoms of each slab alone, for up to three pairs of endings. The values are those of the pair with the highest work of separation less the cost of its two cuts, which is the potential's less what the bare slabs gain in DFT.", "check_against_measurements": {"summary": "The works were compared with published values for 30 pairs. The 6 pairs of solid elements, whose values rest on estimated surface energies, were 0.27 J/m² off (root mean square), but the 24 of a metal on a carbide, nitride or boride, mostly measured as liquid drops and then raised by 28% (the median by which the solid metals' calculated surface energies exceed their liquids' measured surface tensions), were 1.3 J/m² too high on average, and their differences hardly beat predicting none (1.15 against 1.26 J/m²). The work functions of 41 faces, nearly all of elements, were 0.31 eV off, and 0.11 eV too low on average. Works between other compounds, and the distance, are unchecked. About a fifth of the library was added after this comparison: most of its magnets, ordered alloys and semimetals, every crystal of over 24 atoms, and those with Pr, Nd or a noble gas.", "properties": {"work of separation": {"bar": "missed, with an error in a change of 1.18 J/m², against a bar of 0.45 and 1.44 for predicting no change", "least_change_taken_as_resolved": "1.45 J/m²"}, "contact potential": {"bar": "missed, with an error in a change of 0.41 eV, against a bar of 0.30 and 0.82 for predicting no change", "least_change_taken_as_resolved": "0.45 eV"}}}, "warnings": ["Nothing tests how far the two crystals would react in time, or whether this interface could be grown. Other faces, endings or oxygen contents can give very different values."], "caution": "Some of these results are doubtful; see the notes after them.", "substrate": {"formula": "In", "space_group": "I4/mmm", "face": "(101)", "cells_in_the_ending": 1, "outer_planes_before_relaxing": "In, In at 2.7 Å", "bare_work_function_eV": 3.99}, "film": {"formula": "Pd3Te2", "space_group": "Cmcm", "face": "(010)", "cells_in_the_ending": 1, "outer_planes_before_relaxing": "Pd₂, Te₂ at 1.1 Å, Pd₂ at 2.2 Å", "on_the_relaxed_bare_face": "each element's outermost atom lies at a depth of 0.0 Å for Pd and 0.5 Å for Te", "note": "The lattice lengths are the unstrained crystal's, and the bare levels the strained film's.", "bare_work_function_eV": 4.79}, "fit": "3 cells of Pd₃Te₂(010) on 10 of In(101), with [101] along [3-1-3], in 95.3 Å² and 110 atoms; the film is strained by +3.6% and −0.7% in the plane and −1.6% along its normal", "values": {"work_of_separation_J_per_m2": 1.71, "shortest_distance_across_A": 2.6, "contact_potential_eV": 0.8}, "standard_errors": {}, "definitions": {"work_of_separation_J_per_m2": "The energy to part the interface into two relaxed slabs, with the film still strained.", "shortest_distance_across_A": "The shortest distance between an atom of the substrate and one of the film.", "contact_potential_eV": "The film's work function less the substrate's, on the bare faces that join."}, "search": ["the learned potential PET-MAD, with D3's dispersion, relaxed 30 placings of 3 pairs of endings, and has a work of separation of 1.69 J/m² for this one", "Pd₃Te₂ ends, before relaxing and in one cell of its face, in Pd₂, Te₂ at 1.1 Å, Pd₂ at 2.2 Å"], "other_endings": ["in the same DFT with Pd₃Te₂ ending in Te, Pd₂ at 1.2 Å, Pd at 2.9 Å (the cut goes through a plane of Te₂, and leaves it partly filled, with Te), which ranks 0.16 J/m² behind: contact potential +0.93 eV and work of separation 1.63 J/m², with a bare work function of 4.91 eV for Pd₃Te₂ and Pd–In nearest across (its joined cell's furthest atom, of In, moved 3.62 Å; less sure, for a rearranged joined cell and a slab that may have changed form)", "in the same DFT with Pd₃Te₂ ending in Pd, Te₂ at 0.4 Å, Pd at 0.8 Å, Pd₂ at 2.5 Å, which ranks 0.41 J/m² behind: contact potential +0.98 eV and work of separation 1.14 J/m², with a bare work function of 4.96 eV for Pd₃Te₂ and Pd–In nearest across (its joined cell's furthest atom, of Pd, moved 1.08 Å; less sure, for a rearranged bare slab)"], "bonding": "shortest distance across 2.60 Å (Pd–In, the film's atom first); contacts within 1.17 times their covalent radii and 0.7 Å of both atoms' shortest: Pd–In 22.0 per nm² at 2.60–3.14 Å, Te–In 4.2 per nm² at 3.15–3.27 Å", "structure": {"cell_A": [[1.654, 8.646, 0.0], [-9.921, 5.764, 0.0], [0.0, 0.0, 38.4]], "symbols": "In In In In In In In In In In In In In In In In In In In In In In In In In In In In In In In In In In In In In In In In In In In In In In In In In In Pd Te Te Pd Pd Pd Te Te Pd Pd Pd Te Te Pd Pd Pd Te Te Pd Pd Pd Te Te Pd Pd Pd Te Te Pd Pd Pd Te Te Pd Pd Pd Te Te Pd Pd Pd Te Te Pd Pd Pd Te Te Pd Pd Pd Te Te Pd Pd Pd Te Te Pd Pd", "substrate_atoms": 50, "positions_from_the_learned_potential_A": [[-6.61, 9.7, 7.45], [-4.96, 8.71, 10.16], [-4.96, 10.61, 12.79], [-6.45, 9.38, 15.29], [-8.77, 8.22, 18.65], [-6.61, 3.93, 7.45], [-4.96, 2.95, 10.16], [-4.96, 4.85, 12.79], [-4.99, 12.48, 15.48], [-6.46, 10.63, 17.9], [-4.96, 6.81, 7.45], [-3.31, 5.83, 10.16], [-3.31, 7.73, 12.79], [-4.91, 6.75, 16.14], [-6.96, 4.95, 18.65], [-3.31, 9.7, 7.45], [-1.65, 8.71, 10.16], [-3.31, 1.97, 12.79], [-3.22, 9.49, 15.4], [-4.47, 8.31, 18.72], [-3.31, 3.93, 7.45], [-1.65, 2.95, 10.16], [-1.65, 4.85, 12.79], [-3.46, 4.15, 15.34], [-3.32, 11.29, 17.92], [-1.65, 6.81, 7.45], [0.0, 5.83, 10.16], [-0.0, 7.73, 12.79], [-1.61, 6.7, 15.54], [-3.25, 5.47, 18.69], [-1.65, 1.05, 7.45], [0.0, 0.06, 10.16], [-0.0, 1.97, 12.79], [-1.55, 0.92, 15.26], [-1.37, 8.39, 18.13], [-0.0, 3.93, 7.45], [-8.27, 8.71, 10.16], [-8.27, 10.61, 12.79], [0.28, 3.79, 15.46], [-1.87, 2.89, 17.48], [-8.27, 12.58, 7.45], [-6.61, 11.59, 10.16], [-8.27, 4.85, 12.79], [-8.2, 12.5, 15.39], [0.4, 5.73, 18.06], [-8.27, 6.81, 7.45], [-6.61, 5.83, 10.16], [-6.61, 7.73, 12.79], [-8.08, 6.66, 15.8], [-8.14, 14.05, 18.13], [-5.68, 6.54, 30.95], [-4.27, 8.92, 30.73], [-3.23, 5.12, 30.73], [-6.78, 10.39, 30.24], [-5.3, 5.09, 28.69], [-6.08, 8.0, 28.68], [-6.78, 10.38, 27.63], [-7.62, 6.06, 27.52], [-5.24, 12.27, 26.49], [-4.46, 9.46, 26.49], [-3.8, 7.05, 24.88], [-6.27, 8.45, 24.48], [-5.16, 4.59, 24.44], [-8.81, 9.91, 24.05], [-7.17, 4.61, 22.38], [-7.96, 7.52, 22.49], [-8.84, 10.02, 21.38], [-5.68, 6.69, 21.24], [-7.33, 12.08, 20.03], [-6.69, 9.1, 20.12], [-9.54, 5.58, 30.95], [-8.13, 7.96, 30.73], [-7.09, 4.16, 30.73], [-0.72, 3.66, 30.24], [-7.51, 12.77, 28.69], [-0.01, 1.27, 28.68], [-0.72, 3.66, 27.63], [0.1, 7.98, 27.52], [0.82, 5.54, 26.49], [-8.32, 8.5, 26.49], [-7.58, 6.02, 24.87], [-0.11, 1.72, 24.47], [-7.3, 12.28, 24.41], [-2.52, 3.15, 24.02], [0.6, 6.65, 22.54], [-0.65, 9.27, 22.36], [-2.71, 3.11, 21.34], [-9.66, 5.76, 21.32], [-0.97, 4.2, 19.65], [-1.34, 1.35, 19.6], [-1.82, 7.5, 30.95], [-2.07, 1.23, 30.73], [0.63, 6.08, 30.73], [-4.58, 2.7, 30.24], [-1.44, 6.05, 28.69], [-2.22, 8.96, 28.68], [-4.58, 2.7, 27.63], [-3.76, 7.02, 27.52], [-3.04, 4.58, 26.49], [-2.26, 1.77, 26.49], [0.05, 8.03, 24.89], [-2.38, 9.47, 24.47], [-1.31, 5.61, 24.48], [-4.87, 10.81, 24.02], [-3.48, 5.54, 22.52], [-3.76, 8.42, 22.39], [-4.91, 10.76, 21.36], [-1.72, 7.1, 21.17], [-5.04, 4.16, 20.3], [-2.59, 9.83, 20.1]], "relaxed_positions_A": [[-6.61, 9.7, 7.45], [-4.96, 8.71, 10.16], [-4.96, 10.61, 12.79], [-6.52, 9.39, 15.35], [-8.73, 8.25, 18.72], [-6.61, 3.93, 7.45], [-4.96, 2.95, 10.16], [-4.96, 4.85, 12.79], [-5.04, 12.43, 15.55], [-6.44, 10.63, 18.0], [-4.96, 6.81, 7.45], [-3.31, 5.83, 10.16], [-3.31, 7.73, 12.79], [-4.99, 6.76, 16.21], [-6.86, 4.94, 18.63], [-3.31, 9.7, 7.45], [-1.65, 8.71, 10.16], [-3.31, 1.97, 12.79], [-3.28, 9.47, 15.49], [-4.43, 8.31, 18.79], [-3.31, 3.93, 7.45], [-1.65, 2.95, 10.16], [-1.65, 4.85, 12.79], [-3.55, 4.14, 15.43], [-3.26, 11.24, 18.08], [-1.65, 6.81, 7.45], [0.0, 5.83, 10.16], [0.0, 7.73, 12.79], [-1.67, 6.68, 15.62], [-3.21, 5.49, 18.76], [-1.65, 1.05, 7.45], [0.0, 0.06, 10.16], [0.0, 1.97, 12.79], [-1.58, 0.87, 15.32], [-1.29, 8.38, 18.23], [0.0, 3.93, 7.45], [-8.27, 8.71, 10.16], [-8.27, 10.61, 12.79], [0.24, 3.81, 15.48], [-1.85, 2.89, 17.53], [-8.27, 12.58, 7.45], [-6.61, 11.59, 10.16], [-8.27, 4.85, 12.79], [-8.23, 12.49, 15.46], [0.42, 5.71, 18.14], [-8.27, 6.81, 7.45], [-6.61, 5.83, 10.16], [-6.61, 7.73, 12.79], [-8.13, 6.66, 15.85], [-8.06, 14.02, 18.25], [-5.67, 6.55, 31.01], [-4.27, 8.93, 30.79], [-3.22, 5.13, 30.79], [-6.78, 10.4, 30.3], [-5.3, 5.1, 28.74], [-6.07, 8.01, 28.74], [-6.78, 10.39, 27.68], [-7.61, 6.07, 27.57], [-5.24, 12.28, 26.55], [-4.46, 9.47, 26.55], [-3.78, 7.03, 24.94], [-6.23, 8.46, 24.51], [-5.15, 4.62, 24.51], [-8.8, 9.92, 24.09], [-7.18, 4.61, 22.42], [-7.95, 7.54, 22.51], [-8.82, 10.04, 21.45], [-5.7, 6.67, 21.27], [-7.21, 12.07, 20.2], [-6.64, 9.1, 20.25], [-9.53, 5.59, 31.01], [-8.13, 7.97, 30.79], [-7.08, 4.17, 30.79], [-0.71, 3.67, 30.3], [-7.5, 12.78, 28.74], [-0.01, 1.28, 28.74], [-0.71, 3.67, 27.68], [0.11, 7.99, 27.57], [0.83, 5.55, 26.55], [-8.32, 8.51, 26.55], [-7.59, 6.05, 24.91], [-0.1, 1.73, 24.53], [-7.31, 12.31, 24.5], [-2.5, 3.16, 24.07], [0.6, 6.67, 22.55], [-0.53, 9.32, 22.44], [-2.7, 3.13, 21.43], [-9.61, 5.76, 21.38], [-0.96, 4.19, 19.73], [-1.28, 1.35, 19.66], [-1.82, 7.51, 31.01], [-2.06, 1.24, 30.79], [0.64, 6.1, 30.79], [-4.57, 2.71, 30.3], [-1.44, 6.06, 28.74], [-2.21, 8.97, 28.74], [-4.57, 2.71, 27.68], [-3.75, 7.03, 27.57], [-3.03, 4.59, 26.55], [-2.25, 1.78, 26.55], [0.09, 8.02, 24.94], [-2.35, 9.44, 24.51], [-1.32, 5.62, 24.5], [-4.88, 10.84, 24.1], [-3.49, 5.55, 22.54], [-3.91, 8.41, 22.47], [-4.88, 10.78, 21.47], [-1.77, 7.2, 21.23], [-5.02, 4.14, 20.4], [-2.53, 9.75, 20.28]], "largest_force_eV_per_A": 0.033}, "notes_on_the_results": {"warnings": ["The joined cell has rearranged, moving an atom of Pd in Pd₃Te₂ by 1.5 Å, and another search could end elsewhere.", "The calculated cell of In differs in shape from its measured one by over 5%, so the fit and the strains may not be the real crystal's."]}, "run_times": ["structure search with the learned potential PET-MAD and D3 (110 atoms): 236 s on 16 vCPUs (AMD EPYC).", "r²SCAN+rVV10 relaxation of a slab in our DFT code, 7 runs (50 to 110 atoms): 73 to 380 s each on 16 vCPUs (AMD EPYC).", "r²SCAN+rVV10 single point of a slab in our DFT code, 7 runs (50 to 110 atoms): 56 to 274 s each on 16 vCPUs (AMD EPYC)."]}